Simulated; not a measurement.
{"property": "binding of a point defect to a dislocation", "host": "GaAs", "host_structure": "zinc-blende", "dislocation": "Frank partial of vacancy type", "burgers_vector": "1/3⟨111⟩, 3.27 Å long", "line": "⟨110⟩", "fault_plane": "{111}", "core": "Ga core", "form": "a bonding that the learned potential proposed, split or spread over 8 Å", "defect": "B in place of Ga", "series": ["Substitutes for Ga, and its vacancy, at the Frank partial of vacancy type (Ga core) in GaAs, by defect", "B in place of Ga at the dislocations of GaAs, by dislocation"], "definition": "The defect's energy in the perfect crystal less that at its best place found at the core, each over the same cell without it, so that a positive value means attraction. The defect is defined by the atoms added and removed, and may take any shape. The main value has the Fermi level at the middle of each method's own gap, and on each side the charge that HSE06 makes stable there, among those found. The cores' own bands keep their filling.", "cell": "A periodic cell of 616 atoms, 16.0 Å long along the line, has two straight dislocations of opposite sign, joined by a ribbon of intrinsic stacking fault. Each lies 18 Å from the nearest other, and the cell was strained to cancel its mean stress, except along the line. The two cores are chemically unlike, and can carry opposite charges, which shifts each one's electrostatic potential. One dislocation takes the defect.", "method": "Plane-wave PAW DFT in our DFT code, at 0 K, with no vibrations or spin–orbit coupling. Every run has a cutoff of 330 eV (the middle of its fade, and below the program's default for many elements), with our DFT code's larger frozen core for As, and Gaussian smearing of 0.01 eV. r²SCAN relaxed the structures, at its own lattice. The values in HSE06 and a dielectric-dependent r²SCAN hybrid (8.6% exact exchange, which is 1/ε∞ in r²SCAN) are single points on those. Each supercell's energy follows our DFT code's search for lower electronic states, magnetic ones included. The reference is a perfect supercell of 576 atoms with the same length along the line. Forces are under 0.02 eV/Å, at the k-point (¼, ¼, ¼). Charged cells have Kumagai and Oba's correction, with r²SCAN's static permittivity (a mean of 13.7), and the two cells are aligned by the potential at the atoms farthest from the cores. A charge counts only where our own test finds its carriers bound to the defect, and not spread through the cell or along a core. A carrier that only a hybrid's own relaxation would trap is missed.", "search": "At the core the learned potential PET-MAD made 62 relaxations, from unlike sites and from random leaps. At each charge of the main search another learned potential relaxed 42 starts. DFT relaxed 25 structures: the lowest of those and some sites picked for their strain or bonding, and at other charges its own lowest and some with a bond opened. The perfect crystal was searched likewise, with 3 in DFT.", "known_errors": "This kind of calculation missed its small check against measurements. In Si, r²SCAN binds neutral O 44% and neutral B 90% more strongly than measured, and neutral Au 53% more weakly, though measurements average over sites. A weaker check of sites, mostly against images of nitride alloys, passed with 9 of 10: in eight cases in GaN, AlN and diamond (four from one experiment) r²SCAN puts the solute on the observed side of the core, as its size alone would, and in GaN it picks the dislocation that gathers more Al, but not the one that gathers more Mg. Binding energies in other hosts, and the charge levels, are unchecked. In 15 repeats, a cell with 1.8 times the atoms changed r²SCAN's binding by 0.025 eV (3%) on average, and by up to 0.08 eV (20%) for a charged dopant in GaAs. In 5, a longer line changed it by 0.016 eV (1%) on average. In 29 random cases, two searches from different seeds, one twice as wide and neither with exchanges of atoms, gave main values within 0.05 eV in 25. For a vacancy and an interstitial in SiC they differed by 0.6 and 0.7 eV (19 and 66%). In 6 cases the energy at some charge differed by over 0.1 eV, so the other charges and the levels are less sure. On 67 bindings in 14 semiconductors, r²SCAN in VASP differed by 0.024 eV (2%) on average, and at most by 0.18 eV (43%), for Cu in InP. That leaves out five in which VASP ended in another spin state, and those in which it gave no value. In 58 tests of r²SCAN, PBEsol and RPBE on small cells, these settings gave forces within 0.5% of those at 600 eV with the default cores.", "charge": {"at_the_core": 0, "in_the_perfect_crystal": 0}, "binding_energy_eV": {"r²SCAN": 0.55, "HSE06": 0.56, "dielectric-dependent r²SCAN hybrid": 0.57}, "agreement": "All find attraction. They span 0.02 eV, or 4% of their mean size.", "by_charge": {"+2": {"r²SCAN at the core": "2 As + 1 Ga at 2.07–2.11 Å, 0.0 μB, but not stable while the clean core is neutral, so the core itself may hold these carriers", "r²SCAN in the perfect crystal": "leaves holes in a band"}, "+1": {"r²SCAN at the core": "leaves holes in a band", "r²SCAN in the perfect crystal": "not calculated"}, "0": {"r²SCAN at the core": "1 Ga + 3 As at 2.12–2.15 Å, 0.0 μB", "r²SCAN in the perfect crystal": "4 As at 2.17 Å, 0.0 μB", "binding_eV": {"r²SCAN": 0.55, "HSE06": 0.56}}, "−1": {"r²SCAN at the core": "2 As + 2 Ga at 2.11–2.20 Å, 1.0 μB, but not stable while the clean core is neutral, so the core itself may hold these carriers", "r²SCAN in the perfect crystal": "not calculated"}, "−2": {"r²SCAN at the core": "2 Ga + 2 As at 2.07–2.25 Å, 0.0 μB, but not stable while the clean core is neutral, so the core itself may hold these carriers", "r²SCAN in the perfect crystal": "leaves electrons in a band"}}, "charge_levels": {"about": "Transitions between the charges that count, in eV above the perfect crystal's valence edge, so with no shallow, hydrogen-like ones. HSE06 has only the charges that r²SCAN makes stable, or nearly so, in or near its gap, at the core or in the crystal. The core's are given only within the window in which the clean core stays neutral, as judged by the clean array's bands and by opening a bond to trap two carriers.", "r²SCAN": {"crystal's_gap": 0.96, "in_the_perfect_crystal": "none found", "window": [0.09, 0.85], "at_the_core": "none found", "binding_eV_with_the_Fermi_level_at_the_window's_ends": [0.55, 0.55]}, "HSE06": {"crystal's_gap": 1.36, "in_the_perfect_crystal": "none found", "window": [0.1, 1.22], "at_the_core": "none found", "binding_eV_with_the_Fermi_level_at_the_window's_ends": [0.56, 0.61]}}, "by_place": {"about": "r²SCAN's binding at each unlike place that it relaxed, with the charge 0 there and in the perfect crystal.", "columns": ["x from the core's middle (Å)", "y", "the clean site's volume (% over the crystal's)", "nearest atoms", "binding (eV)"], "rows": [[1.7, -2.5, -3.0, "1 Ga + 3 As at 2.12–2.15 Å", 0.55], [-0.2, 3.3, -2.9, "3 As + 1 Ga at 2.10–2.22 Å", 0.5], [-3.6, 3.4, -5.7, "4 As at 2.10–2.15 Å", 0.48], [-6.7, 13.2, -0.2, "4 As at 2.16–2.18 Å", 0.02, "between the dislocations"], [0.9, -0.2, 9.4, "2 As + 1 Ga at 2.04–2.12 Å", -0.19], [1.6, -0.1, 9.4, "1 As + 2 Ga at 1.97–2.07 Å", -0.65], [5.3, -2.2, 13.6, "3 As at 2.08–2.09 Å", -0.72], [1.0, -0.2, 9.4, "2 As + 2 Ga at 2.11–2.20 Å", -0.75]]}, "structures_in_r²SCAN": {"about": "Of the main states. Atoms are given in Å from the guest, with z along the line, and at the core y normal to {111}. The crystal's nearest neighbours are 2.45 Å apart. A Löwdin charge depends on its basis, and suits only a comparison of the two places.", "clean_core": {"period_ang": 8.02, "in_8.02_ang_of_line": {"rings_of_3_4_5_or_7_atoms": {"4": 2, "5": 7, "7": 6}, "atoms_without_their_four_usual_neighbours": {"As bonded to 5 Ga": 2, "Ga bonded to 3 As and 1 Ga": 6}}, "shortest_and_longest_bonds_ang": {"Ga–As": [2.38, 2.72], "Ga–Ga": [2.4, 2.47]}, "least_and_greatest_bond_angle_deg": [75, 157]}, "at_the_core": {"ang_from_the_core's_middle": 3.0, "side": "away from the extra half-plane (stretched)", "clean_site's_Voronoi_volume_percent_over_the_crystal's": -3.0, "clean_site's_neighbours": {"As": 3, "Ga": 1}, "electron's_potential_energy_at_the_clean_site_over_the_far_atoms'_eV": 0.29, "nearest_atoms": "1 Ga + 3 As at 2.12–2.15 Å", "ang_off_its_site": 0.06, "host_atoms_that_moved_over_0.3_bonds": 0, "Lowdin_charge_e": -0.48, "moment_added_to_the_cell_muB": 0.0, "atoms": ["B 0.00 0.00 0.00", "Ga -0.80 1.96 -0.01", "As -1.77 -1.17 -0.01", "As 1.19 -0.32 -1.76", "As 1.19 -0.32 1.76", "Ga -3.04 -0.46 1.97", "Ga -3.04 -0.46 -1.98", "Ga 1.35 -2.83 1.97", "Ga 1.35 -2.84 -1.97", "As -2.71 1.96 -1.97", "As -2.73 1.96 1.96", "Ga 0.03 0.03 -3.92", "Ga 0.03 0.04 3.93", "Ga 3.45 0.97 1.95", "Ga 3.47 0.95 -1.93", "Ga -1.90 -3.62 -0.02", "As 0.04 4.26 -0.02", "As 2.56 -3.56 0.00"]}, "in_the_perfect_crystal": {"nearest_atoms": "4 As at 2.17 Å", "ang_off_its_site": 0.0, "host_atoms_that_moved_over_0.3_bonds": 0, "Lowdin_charge_e": -0.37, "moment_added_to_the_cell_muB": 0.0, "relaxation_volume_from_the_cell's_pressure_ang3": -21.4, "atoms": ["B 0.00 0.00 0.00", "As 0.00 2.17 0.00", "As -2.04 -0.72 0.00", "As 1.02 -0.72 1.78", "As 1.02 -0.72 -1.78", "Ga -1.13 3.19 1.97", "Ga -1.13 3.19 -1.97", "Ga -3.39 0.00 1.97", "Ga -3.39 0.00 -1.97", "Ga 2.27 3.19 0.00", "Ga -2.25 -3.21 0.00", "Ga 1.13 -3.21 1.95", "Ga 1.13 -3.21 -1.95", "Ga 3.40 0.01 1.95", "Ga 3.40 0.01 -1.95", "Ga -0.01 0.00 3.93", "Ga -0.01 0.00 -3.93"]}}, "run_times": ["r²SCAN relaxation of the host alone in the dipole's cell, with a search for lower electronic states, in our DFT code (616 atoms): 56 s on one H200.", "a search of a defect's sites and shapes, with the learned potential PET-MAD, 2 runs (576 to 616 atoms): 163 to 257 s each on 16 vCPUs (AMD EPYC, Intel Xeon).", "r²SCAN relaxation of the defect in the dipole's cell, with a search for lower electronic states, in our DFT code, 24 runs (616 atoms): 54 to 328 s each on one H100.", "relaxations with a learned potential, and not DFT, 8 runs (576 to 616 atoms): 3 to 13 s each on one shared H100.", "r²SCAN relaxation of the defect in the dipole's cell, with a search for lower electronic states, in our DFT code (616 atoms): 1,208 s on 60 vCPUs (Intel Xeon).", "r²SCAN relaxation of the host after the guest has left, in the dipole's cell, with a search for lower electronic states, in our DFT code, 3 runs (616 atoms): 64 to 76 s each on one H100.", "HSE06 single point of the defect in the dipole's cell, with a search for lower electronic states, in our DFT code, 3 runs (616 atoms): 122 to 123 s each on one H100.", "HSE06 single point of the host alone in the dipole's cell, with a search for lower electronic states, in our DFT code (616 atoms): 108 s on one H200.", "r²SCAN relaxation of carriers that the clean core traps, in the dipole's cell, with a search for lower electronic states, in our DFT code, 2 runs (616 atoms): 59 to 102 s each on one H200.", "HSE06 single point of carriers that the clean core traps, in the dipole's cell, with a search for lower electronic states, in our DFT code (616 atoms): 102 s on one H200.", "dielectric-dependent r²SCAN hybrid single point of the defect in the dipole's cell, with a search for lower electronic states, in our DFT code (616 atoms): 156 s on one H100.", "dielectric-dependent r²SCAN hybrid single point of the host alone in the dipole's cell, with a search for lower electronic states, in our DFT code (616 atoms): 134 s on one H200.", "r²SCAN relaxation of the host alone in the perfect supercell, with a search for lower electronic states, in our DFT code (576 atoms): 41 s on one H100.", "r²SCAN relaxation of the defect in the perfect supercell, with a search for lower electronic states, in our DFT code, 3 runs (576 atoms): 44 to 61 s each on one H100.", "HSE06 single point of the defect in the perfect supercell, with a search for lower electronic states, in our DFT code (576 atoms): 99 s on one H100.", "HSE06 single point of the host alone in the perfect supercell, with a search for lower electronic states, in our DFT code (576 atoms): 87 s on one H200.", "dielectric-dependent r²SCAN hybrid single point of the defect in the perfect supercell, with a search for lower electronic states, in our DFT code (576 atoms): 127 s on one H100.", "dielectric-dependent r²SCAN hybrid single point of the host alone in the perfect supercell, with a search for lower electronic states, in our DFT code (576 atoms): 114 s on one H200."]}